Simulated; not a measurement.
{"formula": "VRhAs", "space_group": "Pnma", "property": "phonon spectrum", "method": {"name": "harmonic phonons by finite displacements in r²SCAN", "program": "The DFT code for the forces and phonopy 4.13 for the interpolation, with our own scripts for the force constants and sums", "known_error": "In our tests of r²SCAN on magnetic insulators, mostly with a U, the highest optical frequency at Γ, without any longitudinal shift, was typically 1% from the measured one and at worst 35% (17 crystals), and the entropy, which lacks the spins' part, up to 22% too low (4)."}, "notes": ["The force constants are from frozen waves at 8 distinct wavevectors, on a superlattice that is at least 7 Å across.", "On a superlattice under 10 Å across the displacements may be off by 5% or more, since it has few of the long waves on which they rest.", "The sums over the modes are given whether or not the crystal survives to each temperature, and leave out anharmonicity, thermal expansion and the spins' part.", "An instability between the calculated wavevectors could be missed, as could a weak one to a uniform strain.", "The Debye temperature is that of a Debye spectrum with the same mean frequency, and can lie far from the usual one, which rests on the sound waves.", "The dispersion's lines are in the reciprocal axes of the conventional cell, and run from Γ up to the wave that doubles the primitive cell. A point with * is interpolated, which is least sure for the lowest branches, and can make a real mode imaginary. On a superlattice under 10 Å across, a low mode with * can be off by half or more, as one was in our test of HfVGe. Without the LO–TO splitting, its longitudinal modes may be too low at ζ = 0, and any interpolated point is less sure.", "Wavevectors q are in the reciprocal axes of the conventional cell.", "The remaining notes are on the crystal's structure and ground state.", "r²SCAN can choose the wrong magnetic order, or give one to a crystal that really has none."], "caution": "Some of these results are doubtful; see the notes after them.", "structure": {"cell": {"a": 6.254, "b": 3.879, "c": 7.267}, "sites": [["V", "4c", 0.0299, 0.25, 0.1787], ["Rh", "4c", 0.1461, 0.25, 0.5633], ["As", "4c", 0.2538, 0.25, 0.8781]], "relaxed_in": "r²SCAN", "starting_structure": "a calculated one from the Materials Project"}, "values": {"has_imaginary_modes": false, "highest_frequency_cm-1": 301, "optical_frequencies_at_gamma_cm-1": [97, 110, 117, 139, 141, 145, 148, 156, 156, 166, 166, 179, 181, 186, 188, 189, 195, 206, 209, 209, 211, 226, 233, 234, 237, 243, 256, 256, 276, 279, 285, 292, 300], "frequencies_at_zone_boundary_cm-1": {"q = (0, 0, 1/2)": [65, 65, 72, 72, 126, 126, 130, 130, 142, 142, 157, 157, 170, 170, 174, 174, 184, 184, 192, 192, 207, 207, 213, 213, 229, 229, 236, 236, 245, 245, 271, 271, 286, 286, 298, 298], "q = (1/2, 0, 0)": [81, 81, 82, 82, 119, 119, 125, 125, 141, 141, 148, 148, 163, 163, 169, 169, 196, 196, 196, 196, 202, 202, 216, 216, 230, 230, 247, 247, 252, 252, 262, 262, 287, 287, 295, 295], "q = (1/2, 0, 1/2)": [85, 85, 89, 89, 110, 110, 122, 122, 155, 155, 157, 157, 169, 169, 177, 177, 184, 184, 189, 189, 204, 204, 204, 204, 228, 228, 243, 243, 257, 257, 258, 258, 288, 288, 294, 294], "q = (0, 1/2, 1/2)": [99, 99, 118, 118, 137, 137, 139, 139, 150, 150, 155, 155, 163, 163, 175, 175, 190, 190, 208, 208, 212, 212, 216, 216, 220, 220, 239, 239, 250, 250, 263, 263, 287, 287, 293, 293], "q = (0, 1/2, 0)": [107, 107, 118, 118, 134, 134, 141, 141, 145, 145, 158, 158, 166, 166, 175, 175, 192, 192, 194, 194, 206, 206, 213, 213, 224, 224, 242, 242, 253, 253, 260, 260, 286, 286, 296, 296], "q = (1/2, 1/2, 1/2)": [110, 110, 110, 110, 126, 126, 126, 126, 154, 154, 154, 154, 175, 175, 175, 175, 190, 190, 190, 190, 214, 214, 214, 214, 233, 233, 233, 233, 260, 260, 260, 260, 290, 290, 290, 290], "q = (1/2, 1/2, 0)": [113, 113, 113, 113, 126, 126, 126, 126, 155, 155, 155, 155, 171, 171, 171, 171, 186, 186, 186, 186, 213, 213, 213, 213, 234, 234, 234, 234, 259, 259, 259, 259, 291, 291, 291, 291]}, "dispersion_cm-1": {"(ζ, 0, 0)": {"ζ = 0": [0, 0, 0, 97, 110, 117, 139, 141, 145, 149, 156, 156, 166, 166, 179, 181, 186, 188, 189, 195, 206, 209, 209, 211, 226, 233, 234, 237, 243, 256, 256, 276, 279, 285, 292, 300], "ζ = 1/4*": [43, 44, 67, 97, 109, 115, 130, 134, 143, 147, 153, 157, 161, 167, 174, 181, 187, 190, 195, 197, 201, 207, 213, 214, 227, 229, 240, 246, 249, 253, 255, 272, 283, 285, 291, 300], "ζ = 1/2": [81, 81, 82, 82, 119, 119, 125, 125, 141, 141, 148, 148, 163, 163, 169, 169, 196, 196, 196, 196, 202, 202, 216, 216, 230, 230, 247, 247, 252, 252, 262, 262, 287, 287, 295, 295]}, "(0, ζ, 0)": {"ζ = 0": [0, 0, 0, 97, 110, 117, 139, 141, 145, 149, 156, 156, 166, 166, 179, 181, 186, 188, 189, 195, 206, 209, 209, 211, 226, 233, 234, 237, 243, 256, 256, 276, 279, 285, 292, 300], "ζ = 1/4*": [64, 71, 111, 113, 121, 121, 133, 138, 149, 152, 159, 163, 163, 165, 167, 171, 187, 193, 201, 203, 203, 205, 207, 208, 226, 231, 235, 236, 253, 256, 259, 267, 283, 286, 294, 295], "ζ = 1/2": [107, 107, 118, 118, 134, 134, 141, 141, 145, 145, 158, 158, 166, 166, 175, 175, 192, 192, 194, 194, 206, 206, 213, 213, 224, 224, 242, 242, 253, 253, 260, 260, 286, 286, 296, 296]}, "(0, 0, ζ)": {"ζ = 0": [0, 0, 0, 97, 110, 117, 139, 141, 145, 149, 156, 156, 166, 166, 179, 181, 186, 188, 189, 195, 206, 209, 209, 211, 226, 233, 234, 237, 243, 256, 256, 276, 279, 285, 292, 300], "ζ = 1/4*": [34, 38, 68, 87, 98, 123, 137, 140, 141, 147, 158, 161, 166, 169, 177, 181, 182, 190, 190, 191, 201, 207, 213, 214, 226, 232, 236, 236, 244, 249, 264, 275, 281, 289, 291, 301], "ζ = 1/2": [65, 65, 72, 72, 126, 126, 130, 130, 142, 142, 157, 157, 170, 170, 174, 174, 184, 184, 192, 192, 207, 207, 213, 213, 229, 229, 236, 236, 245, 245, 271, 271, 286, 286, 298, 298]}}, "density_of_states": {"bin_width_cm-1": 20, "percent_of_modes": [0, 0, 1, 2, 4, 7, 8, 10, 12, 12, 12, 10, 7, 5, 11, 0]}, "mean_frequency_cm-1": 192, "mean_frequency_by_element_cm-1": {"V": 194, "Rh": 172, "As": 210}, "debye_temperature_of_the_mean_frequency_K": 368, "widest_gap_cm-1": 0, "zero_point_energy_meV_per_atom": 35.7, "vibrational_free_energy_meV_per_atom": {"50 K": 35, "100 K": 33, "200 K": 18, "298 K": -7, "600 K": -128, "1000 K": -347}, "vibrational_entropy_J_per_K_mol_atoms": {"50 K": 1.7, "100 K": 7.9, "200 K": 20.4, "298 K": 29.3, "600 K": 46.0, "1000 K": 58.6}, "isochoric_heat_capacity_J_per_K_mol_atoms": {"50 K": 4.6, "100 K": 13.9, "200 K": 21.1, "298 K": 23.1, "600 K": 24.5, "1000 K": 24.8}, "isochoric_specific_heat_at_298_K_J_per_g_K": 0.303, "mean_on_site_force_constant_N_per_m": {"V": 118, "Rh": 201, "As": 216}, "rms_displacement_along_one_axis_at_298_K_Å": {"V": 0.072, "Rh": 0.063, "As": 0.063}, "rms_displacement_along_one_axis_at_0_K_Å": {"V": 0.043, "Rh": 0.033, "As": 0.035}, "rms_displacement_by_axis_at_298_K_Å": {"V": {"a": 0.072, "b": 0.073, "c": 0.071}, "Rh": {"a": 0.063, "b": 0.062, "c": 0.064}, "As": {"a": 0.066, "b": 0.062, "c": 0.061}}}, "ground_state": {"method": "r²SCAN", "program": "dft", "energy_above_hull_meV_per_atom": 0, "magnetic_order": "antiferromagnetic"}, "notes_on_the_results": {"notes": ["With so small a gap the electrons are smeared by 0.15 eV, as a metal's are, which can put some of them across it.", "The band gap in r²SCAN is too small for Born charges, so the LO–TO splitting is left out near Γ, and the top of each band of modes may be too low. So may the highest frequency, and any gap between the bands may be too wide or not be real.", "The zone's boundary is listed only where a wave doubles the cell. The softest mode there has 52% of its kinetic energy on Rh, 31% on As and 18% on V, and moves the atoms mostly along b. Rh moves furthest.", "The spectrum has no gap wider than 6 cm⁻¹.", "The forces are those of its calculated antiferromagnetic order at 0 K.", "The remaining notes are on the crystal's structure and ground state.", "Calculated moments can open a gap as narrow as this crystal's in one that is really a metal, as r²SCAN's do in TaSe₂, though a real gap may also be wider."]}, "run_times": {"this_property": ["r²SCAN single point, 51 runs (spin-polarised): from 38 s (12 atoms, 384 k-points) to 4.5 min (24 atoms, 192 k-points) on 16 vCPUs (AMD EPYC), summing to 2.2 h.", "phonopy, phonon spectrum and thermal properties from given force constants (12 atoms): 1 s on 4 vCPUs (AMD EPYC).", "phonopy, phonon density of states from given force constants (12 atoms): 2 s on 4 vCPUs (AMD EPYC).", "phonopy, phonon dispersion from given force constants (12 atoms): 2 s on 4 vCPUs (AMD EPYC).", "Together these used 35 vCPU-hours."]}}